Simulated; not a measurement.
{"formula": "Gd2PdSi3", "space_group": "P6/mmm", "property": "Bader charges", "method": {"name": "r²SCAN, with Bader's analysis of the density", "program": "our DFT code", "known_error": "In our tests on over 100 crystals, our DFT code's and VASP's mean charges of an element differed by 0.01 e in the median, and by about 0.3 e at most, in perchlorates, where our DFT code's match a calculation with all the electrons."}, "notes": ["Sites are numbered by element in the order of the structure's list, and are given only where an element's atoms differ by 0.05 e or more.", "A Bader charge is not an oxidation state: in a salt it's usually smaller, and in an alloy it also counts how the atoms share the space.", "Our own script averages the atoms' charges, and gives any maximum of the density on a bond between two like atoms of a non-metal or metalloid to those atoms.", "Electrons between the atoms, as in an electride, count as an atom's unless the density has a maximum there.", "The remaining notes are on the crystal's structure and ground state.", "r²SCAN can choose the wrong magnetic order in a metal."], "caution": "The crystal's structure or ground state is in some doubt; see the notes after the results.", "values": {"mean_charges_e": {"Gd": 1.59, "Pd": -1.33, "Si": -0.61}, "charges_of_unlike_sites_e": {"Gd1": 1.51, "Gd2": 1.61}, "mean_basin_volumes_Å3": {"Gd": 17.7, "Pd": 23.1, "Si": 20.2}}, "structure": {"cell": {"a": 8.158, "c": 4.132}, "sites": [["Gd", "1a", 0, 0, 0], ["Gd", "3f", 0.5, 0, 0], ["Pd", "2d", "1/3", "2/3", 0.5], ["Si", "6m", 0.1659, 0.3318, 0.5]], "relaxed_in": "r²SCAN", "starting_structure": "a calculated one, made by putting other elements into a structure from the Materials Project or the Crystallography Open Database and relaxing it with the learned potential PET-OMat"}, "ground_state": {"method": "r²SCAN", "program": "our DFT code", "energy_above_hull_meV_per_atom": 0, "magnetic_order": "ferrimagnetic", "kind_of_order_is_decided_in_this_method": false}, "notes_on_the_results": {"notes": ["The remaining notes are on the crystal's structure and ground state.", "Learned potentials relaxed some other structures of this formula and put them higher, and DFT didn't calculate them, so one may still be lower.", "The magnetic order is undecided, since the lowest states are too close to rank with confidence."]}, "run_times": {"this_property": ["Our DFT code, r²SCAN single point with Bader charges (12 atoms, 432 k-points, spin-polarised): 70 s on 16 vCPUs (Intel Xeon)."]}}